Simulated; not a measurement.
{"series": "one dangling bond's passivants (at H119, a dangling bond on Si, backed by three Si (a centre of the Pb family)) in a stack of Si₄O₅N₂ on Si(001), by the passivant", "what_changes": "the passivant", "about": "These values are gathered from the members' own records, and the series may have further members that aren't given here. A pair of members is compared in the methods that have both. The methods disagree on it if two put it in opposite orders, each by more than any stated margin, and it's otherwise too close to tell if one is within that margin. Signs are counted likewise. A percentage is null where the mean size is within the margin. Agreement between methods doesn't show that they're right.", "quantities": [{"quantity": "the energy that passivation takes up, in eV, with atoms exchanged with their elements and the Fermi level at mid-gap in Si", "methods_and_checks": ["Plane-wave PAW DFT, with waves that fade out about a cutoff of 510 eV and end at 561, the one k-point (¼, ¼, ¼) and 0.01 eV of Gaussian smearing. The meta-GGA r²SCAN and the screened hybrid HSE06 each relaxed all the atoms, at a fixed lattice. The learned potential PET-MAD proposed the forms. Each defect is in its lowest held charge, and a group such as OH is whole unless a note says otherwise. A layer's band edges are calculated apart, in the same functional on a k-mesh, and lined up by the potential at its inner atoms. They are the bulk material's, and lack a thin layer's confinement, though a monolayer's are those of the lone sheet. A crystal's have r²SCAN's shift from spin–orbit coupling, which nothing else has, and a glass's lie in the tails of its bands. Against 10 measured activation energies of H₂'s reaction with dangling bonds and of the H's loss, with zero-point terms, HSE06 was 0.35 eV off on average (16% of their size). That missed our marks, but beat predicting no change between like cases. The others' mean misses were: HISS 0.36 eV (17%), r²SCAN 0.39 eV (18%). At the Si and Ge of a channel, its barriers counted from H₂ in the gas were on average 0.33 eV too low (21%), and its energies to free an H atom 0.48 eV too high (18%). Some of the measured barriers count from H₂ dissolved in the oxide, which could move that first error by 0.1 eV (6%) either way. Those are all in Si, SiGe, SiC or SiO₂, and no other material's, passivant's or step's energy was checked. r²SCAN's anharmonic X–H stretches were on average 2.6% from 12 measured ones, some of them on free surfaces. That failed our check, as it did no better between like cases than predicting no change. Against 10 measured levels of dangling bonds at Si and SiC under SiO₂, HSE06 was 0.58 eV off on average (28% of the gap). That failed our check, as it did no better between like cases than predicting no change. On Si its +1/0 levels were on average 0.31 eV too low (28%), and its 0/−1 levels 0.13 eV too high (12%). On SiC those of a C adatom over a second-layer C, which may not be the measured centre, were 2.01 eV too high (62%). Against 46 measured levels of main-group defects in bulk crystals, placed in the middle of such stacks' channels, HSE06 gave a value for 43, and was 0.13 eV off on average (7% of the gap). That missed our marks, but beat predicting no change between like cases. Against 24 measured levels of transition metals placed likewise, HSE06 was 0.18 eV off on average (13% of the gap). That passed our check. Against 9 measured levels in insulators, which are less surely assigned, HSE06 gave a value for 7, and was 0.54 eV off on average (8% of the insulator's calculated gap), mostly too low. That missed our marks, but beat predicting no change between like cases. Against 36 measured valence offsets at insulators, HSE06 was 0.73 eV off on average (36% of their size), mostly too low. That missed our marks, but beat predicting no change between like cases. HSE06's isotropic hyperfine couplings were a median of 22% from 9 measured ones. That missed our marks, but beat predicting no change between like cases."], "members": [{"member": "As in place of the Si", "HSE06": -1.2, "HISS": -1.27, "r²SCAN": -1.15}, {"member": "B in place of the Si", "HSE06": 0.48, "HISS": 0.57, "r²SCAN": 0.48}, {"member": "Br", "note": "The stack was built round an H atom at this site, so a larger passivant may have less room than one that was there as the insulator grew.", "HSE06": 0.11, "HISS": 0.13, "r²SCAN": 0.08}, {"member": "Cl", "note": "The stack was built round an H atom at this site, so a larger passivant may have less room than one that was there as the insulator grew.", "HSE06": -0.93, "HISS": -0.98, "r²SCAN": -1.0}, {"member": "F", "note": "The stack was built round an H atom at this site, so a larger passivant may have less room than one that was there as the insulator grew.", "HSE06": -4.34, "HISS": -4.56, "r²SCAN": -4.43}, {"member": "H", "HSE06": -0.93, "HISS": -0.97, "r²SCAN": -0.87}, {"member": "N in place of the Si", "HSE06": -1.24, "HISS": -1.16, "r²SCAN": -1.34}, {"member": "NH₂", "note": "The stack was built round an H atom at this site, so a larger passivant may have less room than one that was there as the insulator grew.", "HSE06": -0.94, "HISS": -1.09, "r²SCAN": -0.96}, {"member": "O", "note": "The stack was built round an H atom at this site, so a larger passivant may have less room than one that was there as the insulator grew. In HSE06 the passivant isn't only a cap, as it also bonds to other atoms: in charge +1, 0 and −1, Si109. Such a charge's energies aren't those of one bond. With the passivant: In HSE06's charge +1, 0 and −1 the defect's rebonding has left Si110 short of a bond, about 5 Å away and 1.1 Å into the Si from interface 1, Si(001) under Si₄O₅N₂. In charge 0 an unpaired electron is centred there. A carrier on such an atom counts as staying at the defect, but the place given and the model of the images don't follow it there. ", "HSE06": -3.58, "HISS": -3.9, "r²SCAN": -3.73}, {"member": "OH", "note": "The stack was built round an H atom at this site, so a larger passivant may have less room than one that was there as the insulator grew.", "HSE06": -3.4, "HISS": -3.61, "r²SCAN": -3.43}, {"member": "P in place of the Si", "HSE06": -1.41, "HISS": -1.45, "r²SCAN": -1.37}, {"member": "S", "note": "At mid-gap HSE06 has the charge 0 when bare, and +1 with the passivant. The stack was built round an H atom at this site, so a larger passivant may have less room than one that was there as the insulator grew. In HSE06 the passivant isn't only a cap, as it also bonds to other atoms: in charge +1, Si109 and Si180; in charge 0, Si104. Such a charge's energies aren't those of one bond. With the passivant: In r²SCAN charge 0 lies 1.05 eV lower, by its relaxation alone, once the defect has moved to a site nearby, which isn't counted here. With the passivant: In r²SCAN charge −1 lies 0.22 eV lower, by its relaxation alone, once the defect has moved to a site nearby, which isn't counted here. With the passivant: In HSE06 these atoms have left their sites in the clean stack, by up to 2.2 Å: in charge +1, O222. The energies and levels of such a charge include that rearrangement.", "HSE06": -0.65, "HISS": -0.82, "r²SCAN": -0.53}, {"member": "SH", "note": "The stack was built round an H atom at this site, so a larger passivant may have less room than one that was there as the insulator grew. In HSE06 the passivant isn't only a cap, as it also bonds to other atoms: in charge +1, Si97. Such a charge's energies aren't those of one bond.", "HSE06": 0.14, "HISS": 0.12, "r²SCAN": 0.22}, {"member": "Sb in place of the Si", "HSE06": -0.39, "HISS": -0.43, "r²SCAN": -0.3}], "agreement": {"margin": 0.05, "all methods": {"on_each_member's_sign": {"agree": 14, "disagree": 0}, "on_each_pair's_order": {"agree": 85, "disagree": 1, "too_close_to_tell": 5}}, "HISS against HSE06": {"on_each_member's_sign": {"agree": 14, "disagree": 0}, "on_each_pair's_order": {"agree": 86, "disagree": 0, "too_close_to_tell": 5}, "mean_difference": -0.0814, "mean_absolute_difference_as_percent_of_the_mean_size": 7.7, "mean_absolute_difference_in_changes_between_members_as_percent_of_their_mean_size": 8.5}, "r²SCAN against HSE06": {"on_each_member's_sign": {"agree": 14, "disagree": 0}, "on_each_pair's_order": {"agree": 85, "disagree": 0, "too_close_to_tell": 6}, "mean_difference": -0.00357, "mean_absolute_difference_as_percent_of_the_mean_size": 4.7, "mean_absolute_difference_in_changes_between_members_as_percent_of_their_mean_size": 5.9}}}, {"quantity": "the level 0/−1 with the passivant, in eV over the valence edge of Si", "methods_and_checks": ["Plane-wave PAW DFT, with waves that fade out about a cutoff of 510 eV and end at 561, the one k-point (¼, ¼, ¼) and 0.01 eV of Gaussian smearing. The meta-GGA r²SCAN and the screened hybrid HSE06 each relaxed all the atoms, at a fixed lattice. The learned potential PET-MAD proposed the forms. Each defect is in its lowest held charge, and a group such as OH is whole unless a note says otherwise. A layer's band edges are calculated apart, in the same functional on a k-mesh, and lined up by the potential at its inner atoms. They are the bulk material's, and lack a thin layer's confinement, though a monolayer's are those of the lone sheet. A crystal's have r²SCAN's shift from spin–orbit coupling, which nothing else has, and a glass's lie in the tails of its bands. Against 10 measured activation energies of H₂'s reaction with dangling bonds and of the H's loss, with zero-point terms, HSE06 was 0.35 eV off on average (16% of their size). That missed our marks, but beat predicting no change between like cases. The others' mean misses were: HISS 0.36 eV (17%), r²SCAN 0.39 eV (18%). At the Si and Ge of a channel, its barriers counted from H₂ in the gas were on average 0.33 eV too low (21%), and its energies to free an H atom 0.48 eV too high (18%). Some of the measured barriers count from H₂ dissolved in the oxide, which could move that first error by 0.1 eV (6%) either way. Those are all in Si, SiGe, SiC or SiO₂, and no other material's, passivant's or step's energy was checked. r²SCAN's anharmonic X–H stretches were on average 2.6% from 12 measured ones, some of them on free surfaces. That failed our check, as it did no better between like cases than predicting no change. Against 10 measured levels of dangling bonds at Si and SiC under SiO₂, HSE06 was 0.58 eV off on average (28% of the gap). That failed our check, as it did no better between like cases than predicting no change. On Si its +1/0 levels were on average 0.31 eV too low (28%), and its 0/−1 levels 0.13 eV too high (12%). On SiC those of a C adatom over a second-layer C, which may not be the measured centre, were 2.01 eV too high (62%). Against 46 measured levels of main-group defects in bulk crystals, placed in the middle of such stacks' channels, HSE06 gave a value for 43, and was 0.13 eV off on average (7% of the gap). That missed our marks, but beat predicting no change between like cases. Against 24 measured levels of transition metals placed likewise, HSE06 was 0.18 eV off on average (13% of the gap). That passed our check. Against 9 measured levels in insulators, which are less surely assigned, HSE06 gave a value for 7, and was 0.54 eV off on average (8% of the insulator's calculated gap), mostly too low. That missed our marks, but beat predicting no change between like cases. Against 36 measured valence offsets at insulators, HSE06 was 0.73 eV off on average (36% of their size), mostly too low. That missed our marks, but beat predicting no change between like cases. HSE06's isotropic hyperfine couplings were a median of 22% from 9 measured ones. That missed our marks, but beat predicting no change between like cases."], "members": [{"member": "B in place of the Si", "HSE06": 0.75, "HISS": 1.0, "TASK": 0.53, "r²SCAN": 0.42}, {"member": "O", "note": "The stack was built round an H atom at this site, so a larger passivant may have less room than one that was there as the insulator grew. In HSE06 the passivant isn't only a cap, as it also bonds to other atoms: in charge +1, 0 and −1, Si109. Such a charge's energies aren't those of one bond. With the passivant: In HSE06's charge +1, 0 and −1 the defect's rebonding has left Si110 short of a bond, about 5 Å away and 1.1 Å into the Si from interface 1, Si(001) under Si₄O₅N₂. In charge 0 an unpaired electron is centred there. A carrier on such an atom counts as staying at the defect, but the place given and the model of the images don't follow it there. ", "HSE06": 1.02, "HISS": 1.37, "TASK": 0.85, "r²SCAN": 0.78}, {"member": "S", "note": "In HSE06 these two charges are never the lowest together. The stack was built round an H atom at this site, so a larger passivant may have less room than one that was there as the insulator grew. In HSE06 the passivant isn't only a cap, as it also bonds to other atoms: in charge +1, Si109 and Si180; in charge 0, Si104. Such a charge's energies aren't those of one bond. With the passivant: In r²SCAN charge 0 lies 1.05 eV lower, by its relaxation alone, once the defect has moved to a site nearby, which isn't counted here. With the passivant: In r²SCAN charge −1 lies 0.22 eV lower, by its relaxation alone, once the defect has moved to a site nearby, which isn't counted here. With the passivant: In HSE06 these atoms have left their sites in the clean stack, by up to 2.2 Å: in charge +1, O222. The energies and levels of such a charge include that rearrangement.", "HSE06": 0.3, "HISS": 0.51, "TASK": 0.14, "r²SCAN": 0.14}], "agreement": {"margin": 0.05, "HISS against HSE06": {"on_each_member's_sign": {"agree": 3, "disagree": 0}, "on_each_pair's_order": {"agree": 3, "disagree": 0}, "mean_difference": 0.27, "mean_absolute_difference_as_percent_of_the_mean_size": 39.1, "mean_absolute_difference_in_changes_between_members_as_percent_of_their_mean_size": 19.4}, "TASK against HSE06": {"on_each_member's_sign": {"agree": 3, "disagree": 0}, "on_each_pair's_order": {"agree": 3, "disagree": 0}, "mean_difference": -0.183, "mean_absolute_difference_as_percent_of_the_mean_size": 26.6, "mean_absolute_difference_in_changes_between_members_as_percent_of_their_mean_size": 8.3}, "r²SCAN against HSE06": {"on_each_member's_sign": {"agree": 3, "disagree": 0}, "on_each_pair's_order": {"agree": 3, "disagree": 0}, "mean_difference": -0.243, "mean_absolute_difference_as_percent_of_the_mean_size": 35.3, "mean_absolute_difference_in_changes_between_members_as_percent_of_their_mean_size": 23.6}}}, {"quantity": "the binding energy against the free atoms or radicals, in eV, with the Fermi level at mid-gap in Si", "methods_and_checks": ["Plane-wave PAW DFT, with waves that fade out about a cutoff of 510 eV and end at 561, the one k-point (¼, ¼, ¼) and 0.01 eV of Gaussian smearing. The meta-GGA r²SCAN and the screened hybrid HSE06 each relaxed all the atoms, at a fixed lattice. The learned potential PET-MAD proposed the forms. Each defect is in its lowest held charge, and a group such as OH is whole unless a note says otherwise. A layer's band edges are calculated apart, in the same functional on a k-mesh, and lined up by the potential at its inner atoms. They are the bulk material's, and lack a thin layer's confinement, though a monolayer's are those of the lone sheet. A crystal's have r²SCAN's shift from spin–orbit coupling, which nothing else has, and a glass's lie in the tails of its bands. Against 10 measured activation energies of H₂'s reaction with dangling bonds and of the H's loss, with zero-point terms, HSE06 was 0.35 eV off on average (16% of their size). That missed our marks, but beat predicting no change between like cases. The others' mean misses were: HISS 0.36 eV (17%), r²SCAN 0.39 eV (18%). At the Si and Ge of a channel, its barriers counted from H₂ in the gas were on average 0.33 eV too low (21%), and its energies to free an H atom 0.48 eV too high (18%). Some of the measured barriers count from H₂ dissolved in the oxide, which could move that first error by 0.1 eV (6%) either way. Those are all in Si, SiGe, SiC or SiO₂, and no other material's, passivant's or step's energy was checked. r²SCAN's anharmonic X–H stretches were on average 2.6% from 12 measured ones, some of them on free surfaces. That failed our check, as it did no better between like cases than predicting no change. Against 10 measured levels of dangling bonds at Si and SiC under SiO₂, HSE06 was 0.58 eV off on average (28% of the gap). That failed our check, as it did no better between like cases than predicting no change. On Si its +1/0 levels were on average 0.31 eV too low (28%), and its 0/−1 levels 0.13 eV too high (12%). On SiC those of a C adatom over a second-layer C, which may not be the measured centre, were 2.01 eV too high (62%). Against 46 measured levels of main-group defects in bulk crystals, placed in the middle of such stacks' channels, HSE06 gave a value for 43, and was 0.13 eV off on average (7% of the gap). That missed our marks, but beat predicting no change between like cases. Against 24 measured levels of transition metals placed likewise, HSE06 was 0.18 eV off on average (13% of the gap). That passed our check. Against 9 measured levels in insulators, which are less surely assigned, HSE06 gave a value for 7, and was 0.54 eV off on average (8% of the insulator's calculated gap), mostly too low. That missed our marks, but beat predicting no change between like cases. Against 36 measured valence offsets at insulators, HSE06 was 0.73 eV off on average (36% of their size), mostly too low. That missed our marks, but beat predicting no change between like cases. HSE06's isotropic hyperfine couplings were a median of 22% from 9 measured ones. That missed our marks, but beat predicting no change between like cases."], "members": [{"member": "Br", "note": "The stack was built round an H atom at this site, so a larger passivant may have less room than one that was there as the insulator grew.", "HSE06": 1.03, "HISS": 0.93, "r²SCAN": 1.07}, {"member": "Cl", "note": "The stack was built round an H atom at this site, so a larger passivant may have less room than one that was there as the insulator grew.", "HSE06": 2.24, "HISS": 2.19, "r²SCAN": 2.3}, {"member": "F", "note": "The stack was built round an H atom at this site, so a larger passivant may have less room than one that was there as the insulator grew.", "HSE06": 5.12, "HISS": 5.21, "r²SCAN": 5.28}, {"member": "H", "HSE06": 3.19, "HISS": 3.23, "r²SCAN": 3.2}, {"member": "NH₂", "note": "The stack was built round an H atom at this site, so a larger passivant may have less room than one that was there as the insulator grew.", "HSE06": 2.42, "HISS": 2.45, "r²SCAN": 2.44}, {"member": "O", "note": "The stack was built round an H atom at this site, so a larger passivant may have less room than one that was there as the insulator grew. In HSE06 the passivant isn't only a cap, as it also bonds to other atoms: in charge +1, 0 and −1, Si109. Such a charge's energies aren't those of one bond. With the passivant: In HSE06's charge +1, 0 and −1 the defect's rebonding has left Si110 short of a bond, about 5 Å away and 1.1 Å into the Si from interface 1, Si(001) under Si₄O₅N₂. In charge 0 an unpaired electron is centred there. A carrier on such an atom counts as staying at the defect, but the place given and the model of the images don't follow it there. ", "HSE06": 6.29, "HISS": 6.43, "r²SCAN": 6.55}, {"member": "OH", "note": "The stack was built round an H atom at this site, so a larger passivant may have less room than one that was there as the insulator grew.", "HSE06": 3.79, "HISS": 3.84, "r²SCAN": 3.88}, {"member": "S", "note": "At mid-gap HSE06 has the charge 0 when bare, and +1 with the passivant. The stack was built round an H atom at this site, so a larger passivant may have less room than one that was there as the insulator grew. In HSE06 the passivant isn't only a cap, as it also bonds to other atoms: in charge +1, Si109 and Si180; in charge 0, Si104. Such a charge's energies aren't those of one bond. With the passivant: In r²SCAN charge 0 lies 1.05 eV lower, by its relaxation alone, once the defect has moved to a site nearby, which isn't counted here. With the passivant: In r²SCAN charge −1 lies 0.22 eV lower, by its relaxation alone, once the defect has moved to a site nearby, which isn't counted here. With the passivant: In HSE06 these atoms have left their sites in the clean stack, by up to 2.2 Å: in charge +1, O222. The energies and levels of such a charge include that rearrangement.", "HSE06": 3.49, "HISS": 3.51, "r²SCAN": 3.48}, {"member": "SH", "note": "The stack was built round an H atom at this site, so a larger passivant may have less room than one that was there as the insulator grew. In HSE06 the passivant isn't only a cap, as it also bonds to other atoms: in charge +1, Si97. Such a charge's energies aren't those of one bond.", "HSE06": 1.2, "HISS": 1.11, "r²SCAN": 1.22}], "agreement": {"margin": 0.05, "all methods": {"on_each_member's_sign": {"agree": 9, "disagree": 0}, "on_each_pair's_order": {"agree": 36, "disagree": 0}}, "HISS against HSE06": {"on_each_member's_sign": {"agree": 9, "disagree": 0}, "on_each_pair's_order": {"agree": 36, "disagree": 0}, "mean_difference": 0.0144, "mean_absolute_difference_as_percent_of_the_mean_size": 2.1, "mean_absolute_difference_in_changes_between_members_as_percent_of_their_mean_size": 4.7}, "r²SCAN against HSE06": {"on_each_member's_sign": {"agree": 9, "disagree": 0}, "on_each_pair's_order": {"agree": 36, "disagree": 0}, "mean_difference": 0.0722, "mean_absolute_difference_as_percent_of_the_mean_size": 2.3, "mean_absolute_difference_in_changes_between_members_as_percent_of_their_mean_size": 4.6}}}, {"quantity": "the level +1/0 with the passivant, in eV over the valence edge of Si", "methods_and_checks": ["Plane-wave PAW DFT, with waves that fade out about a cutoff of 510 eV and end at 561, the one k-point (¼, ¼, ¼) and 0.01 eV of Gaussian smearing. The meta-GGA r²SCAN and the screened hybrid HSE06 each relaxed all the atoms, at a fixed lattice. The learned potential PET-MAD proposed the forms. Each defect is in its lowest held charge, and a group such as OH is whole unless a note says otherwise. A layer's band edges are calculated apart, in the same functional on a k-mesh, and lined up by the potential at its inner atoms. They are the bulk material's, and lack a thin layer's confinement, though a monolayer's are those of the lone sheet. A crystal's have r²SCAN's shift from spin–orbit coupling, which nothing else has, and a glass's lie in the tails of its bands. Against 10 measured activation energies of H₂'s reaction with dangling bonds and of the H's loss, with zero-point terms, HSE06 was 0.35 eV off on average (16% of their size). That missed our marks, but beat predicting no change between like cases. The others' mean misses were: HISS 0.36 eV (17%), r²SCAN 0.39 eV (18%). At the Si and Ge of a channel, its barriers counted from H₂ in the gas were on average 0.33 eV too low (21%), and its energies to free an H atom 0.48 eV too high (18%). Some of the measured barriers count from H₂ dissolved in the oxide, which could move that first error by 0.1 eV (6%) either way. Those are all in Si, SiGe, SiC or SiO₂, and no other material's, passivant's or step's energy was checked. r²SCAN's anharmonic X–H stretches were on average 2.6% from 12 measured ones, some of them on free surfaces. That failed our check, as it did no better between like cases than predicting no change. Against 10 measured levels of dangling bonds at Si and SiC under SiO₂, HSE06 was 0.58 eV off on average (28% of the gap). That failed our check, as it did no better between like cases than predicting no change. On Si its +1/0 levels were on average 0.31 eV too low (28%), and its 0/−1 levels 0.13 eV too high (12%). On SiC those of a C adatom over a second-layer C, which may not be the measured centre, were 2.01 eV too high (62%). Against 46 measured levels of main-group defects in bulk crystals, placed in the middle of such stacks' channels, HSE06 gave a value for 43, and was 0.13 eV off on average (7% of the gap). That missed our marks, but beat predicting no change between like cases. Against 24 measured levels of transition metals placed likewise, HSE06 was 0.18 eV off on average (13% of the gap). That passed our check. Against 9 measured levels in insulators, which are less surely assigned, HSE06 gave a value for 7, and was 0.54 eV off on average (8% of the insulator's calculated gap), mostly too low. That missed our marks, but beat predicting no change between like cases. Against 36 measured valence offsets at insulators, HSE06 was 0.73 eV off on average (36% of their size), mostly too low. That missed our marks, but beat predicting no change between like cases. HSE06's isotropic hyperfine couplings were a median of 22% from 9 measured ones. That missed our marks, but beat predicting no change between like cases."], "members": [{"member": "O", "note": "The stack was built round an H atom at this site, so a larger passivant may have less room than one that was there as the insulator grew. In HSE06 the passivant isn't only a cap, as it also bonds to other atoms: in charge +1, 0 and −1, Si109. Such a charge's energies aren't those of one bond. With the passivant: In HSE06's charge +1, 0 and −1 the defect's rebonding has left Si110 short of a bond, about 5 Å away and 1.1 Å into the Si from interface 1, Si(001) under Si₄O₅N₂. In charge 0 an unpaired electron is centred there. A carrier on such an atom counts as staying at the defect, but the place given and the model of the images don't follow it there. ", "HSE06": 0.2, "HISS": 0.33, "TASK": -0.11, "r²SCAN": -0.06}, {"member": "S", "note": "In HSE06 these two charges are never the lowest together. The stack was built round an H atom at this site, so a larger passivant may have less room than one that was there as the insulator grew. In HSE06 the passivant isn't only a cap, as it also bonds to other atoms: in charge +1, Si109 and Si180; in charge 0, Si104. Such a charge's energies aren't those of one bond. With the passivant: In r²SCAN charge 0 lies 1.05 eV lower, by its relaxation alone, once the defect has moved to a site nearby, which isn't counted here. With the passivant: In r²SCAN charge −1 lies 0.22 eV lower, by its relaxation alone, once the defect has moved to a site nearby, which isn't counted here. With the passivant: In HSE06 these atoms have left their sites in the clean stack, by up to 2.2 Å: in charge +1, O222. The energies and levels of such a charge include that rearrangement.", "HSE06": 1.62, "HISS": 2.0, "TASK": 1.4, "r²SCAN": 1.26}, {"member": "SH", "note": "The stack was built round an H atom at this site, so a larger passivant may have less room than one that was there as the insulator grew. In HSE06 the passivant isn't only a cap, as it also bonds to other atoms: in charge +1, Si97. Such a charge's energies aren't those of one bond.", "HSE06": -1.61, "HISS": -1.61, "TASK": -1.83, "r²SCAN": -1.68}], "agreement": {"margin": 0.05, "HISS against HSE06": {"on_each_member's_sign": {"agree": 3, "disagree": 0}, "on_each_pair's_order": {"agree": 3, "disagree": 0}, "mean_difference": 0.17, "mean_absolute_difference_as_percent_of_the_mean_size": 14.9, "mean_absolute_difference_in_changes_between_members_as_percent_of_their_mean_size": 11.8}, "TASK against HSE06": {"on_each_member's_sign": {"agree": 2, "disagree": 1}, "on_each_pair's_order": {"agree": 3, "disagree": 0}, "mean_difference": -0.25, "mean_absolute_difference_as_percent_of_the_mean_size": 21.9, "mean_absolute_difference_in_changes_between_members_as_percent_of_their_mean_size": 2.8}, "r²SCAN against HSE06": {"on_each_member's_sign": {"agree": 2, "disagree": 1}, "on_each_pair's_order": {"agree": 3, "disagree": 0}, "mean_difference": -0.23, "mean_absolute_difference_as_percent_of_the_mean_size": 20.1, "mean_absolute_difference_in_changes_between_members_as_percent_of_their_mean_size": 9.0}}}]}